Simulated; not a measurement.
{"formula": "BiPdSe", "space_group": "P2_13", "property": "electric field gradients and quadrupole couplings", "method": {"name": "r²SCAN", "program": "dft", "known_error": "In our tests on 74 crystals, 83 quadrupole couplings of various elements lay typically 10% from the measured ones, and within 25% four times in five, though small ones can be far off."}, "notes": ["The gradients are for atoms at rest. Vzz is the tensor's principal value of largest size. A coupling is the size of eQVzz/h, for the isotope's tabulated quadrupole moment Q (Stone, IAEA, INDC(NDS)-0833, 2021, and for Bi arXiv:2503.19488). The gradients are calculated with harder PAW data than usual, which can change the gradients at elements other than Bi by about a tenth.", "Spin–orbit coupling is left out, which can move the gradients at and beside Bi. In our tests it moved some heavy elements' by next to nothing, and Bi's in Bi₂Se₃ by over half."], "caution": "Some of these results are doubtful; see the notes after them.", "values": {"sites": {"Bi": {"Vzz_1e21_V_per_m2": 64.1, "asymmetry": 0.0, "Vzz_axis": "along ⟨111⟩ (towards a neighbouring Se)", "isotope": "209Bi", "quadrupole_coupling_size_MHz": 654, "highest_NQR_line_MHz": 109}, "Pd": {"Vzz_1e21_V_per_m2": null}, "Se": {"Vzz_1e21_V_per_m2": 4.1, "asymmetry": 0.0}}}, "structure": {"cell": {"a": 6.497}, "sites": [["Bi", "4a", 0.3719, 0.3719, 0.3719], ["Pd", "4a", 0.0105, 0.0105, 0.0105], ["Se", "4a", 0.6184, 0.6184, 0.6184]], "relaxed_in": "r²SCAN", "starting_structure": "a calculated one from the Materials Project"}, "ground_state": {"method": "r²SCAN", "program": "dft", "energy_above_hull_meV_per_atom": 0, "magnetic_order": "none"}, "notes_on_the_results": {"notes": ["In 10²¹ V/m², Vzz comes out as +0.21 (asymmetry 0.00) at Pd. That isn't given as a value, since it's what is left of large parts that cancel, on which our codes have disagreed.", "Among the atoms of Bi, Vzz lies along 4 different directions.", "By Löwdin's projections, Bi's p orbital along the axis of Vzz holds 0.75 electrons, and the two across it 1.04 each on average. These counts move charge from anions to cations, so they compare only between sites with like neighbours, and to about 0.03 electron. In our tests such counts followed large changes of a gradient, but not always those of about 10%.", "At Se, a coarser mesh of k-points may change the gradient by up to a quarter, or by 0.04 × 10²¹ V/m² where it is small."]}, "run_times": {"this_property": ["r²SCAN single point with electric field gradients, 2 runs (12 atoms, 800 eV cutoff): 76 s (432 k-points) and 1.8 min (686 k-points) on 4 vCPUs (AMD EPYC).", "r²SCAN single point (12 atoms, 432 k-points): 46 s on 4 vCPUs (AMD EPYC).", "Together these used 15 vCPU-minutes."]}}